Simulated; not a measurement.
{"material": "amorphous SiO₂/largely crystalline HfO₂ with an oxide layer of Li, at 10.9×10¹⁴ cations/cm²", "family": "thinner and thicker dipole layers between amorphous silica and largely crystalline hafnia", "design": {"dopant": "Li", "codopant": null, "share": 50, "cations": 12}, "added_cations_1e14_per_cm2": {"Li": 10.88}, "method": "Learned potentials made this structure. NEP89 quenched the two films, and PET-MAD relaxed them, and then, with every mass set to 25 u, melted the middle of the stack at 5000 K, held it at 3200 K for 4.5 ps, cooled it to 1400 K in 9 ps and then to 100 K, and relaxed it. r²SCAN at 500 eV (PAW, Γ point, dipole correction) then relaxed it for up to 12 steps, towards 0.12 eV/Å. Atoms tagged 0 stayed where the potentials put them, and those tagged 2 moved as one body. The undoped stacks' and crystalline oxides' values were calculated beforehand in the DFT code, with the same PAW files. A threshold shift is the vacuum step of a blank, which is the same stack with a layer of HfO₂, less this stack's. The blank's layer has as many cations as this one. What HSE06 adds to the blank is taken from a blank with eight. No cell was tested for whether bonds still join the silica to the hafnia.", "check_against_measurements": "At this dose the method failed its check. With La, Al and Y, mean shifts from the blank were 0.37 V off, where predicting no shift gives 0.29, though the three came out in the measured order. From the stack with no layer, which wasn't the check's zero, they were 0.20 V off. The measured values were interpolated or scaled from other doses, and the other elements and quantities are unchecked at this one. No measured shift was compared for Li.", "limits": "There is no silicon channel, gate metal or fixed charge, and the layer was put at the interface by hand. The potentials have no explicit long-range electrostatics. PET-MAD's energies favour large dipoles more than r²SCAN's do, so it probably exaggerates differences between layers. The slab's free faces can set its gap. The melt's height is fixed by an assumed volume for each oxide, which the added thickness mostly repeats.", "note": "This is one small glass. Its step scatters from glass to glass by 0.6 to 1.2 V, depending on the layer, so only the mean of many is a prediction. A state's shares are as the DFT code divides it among the atoms, and another division would give other shares.", "zero_of_the_shifts": "The blank only adds HfO₂ to HfO₂, which should shift nothing, yet its vacuum step lies 0.41 ± 0.05 V from that of the stack with no layer, for an unknown cause. So the zero of these shifts is unsure by about that much, and those from the blank were mostly more negative than the measured ones.", "threshold_shift_of_all_cells_V": {"mean": -1.073, "standard_error": 0.085, "cells": 125, "mean_from_the_stack_with_no_layer": -0.671}, "r2SCAN": {"vacuum_step_hafnia_less_silica_eV": -0.711, "slab_gap_eV": 3.922, "highest_filled_state_shares": {"O": 0.94, "Si": 0.02, "Hf": 0.0, "Li": 0.04}, "lowest_empty_state_shares": {"O": 0.42, "Si": 0.0, "Hf": 0.57, "Li": 0.01}, "threshold_shift_V": -0.373, "largest_force_left_eV_per_angstrom": 0.117, "dopants": {"Li": {"effective_coordination_number": 2.93, "oxygen_bond_angstrom": 1.944, "share_of_its_oxygens_on_Si": 0.69, "share_of_its_oxygens_on_Hf": 0.41}}, "Si_O_Si_bridges": 42, "oxygens_on_one_Si": 13, "O_O_bonds": 0}, "structure_from_the_learned_potentials": {"cell_angstrom": [10.5, 10.5, 28.0], "elements": "O O O Si O O Si O O Si Si Si O O Si Si O Si O Si O Si Si Si O O Si O Si O O O Si Si O O Si O O Si O O Si O O O O O O O O O O Si O Si Si O O Si O O O O O O O O Si O O O O O O O Hf Hf Hf Hf Hf Hf O Hf O Hf O O O O Hf O Hf O O O Hf O O Hf O O O O O O Hf Hf O O O O Hf Hf O O O O O O O O O O Hf O O O O O Hf Hf Hf Hf O Hf O Hf O O O O O Hf O Li Li Li Li Li Li Li O O Li Li Li Li Li O O O", "tags": "100100001000001110111101111100100010100001000010111100110001100001110101211222212111111212221122221122111111212121212111212221212211222212121221111111111111111111", "positions_angstrom": [[5.782, 0.196, 14.978], [1.394, 6.51, 7.505], [8.62, 4.161, 5.248], [0.568, 6.734, 11.217], [8.257, 10.079, 8.788], [5.277, 7.773, 5.72], [3.845, 8.242, 6.288], [9.301, 0.424, 6.686], [5.056, 8.238, 10.295], [4.896, 7.31, 8.998], [1.675, 0.043, 8.874], [8.517, 4.153, 8.376], [9.757, 8.275, 7.419], [2.667, 0.768, 7.837], [8.618, 10.065, 10.444], [7.211, 2.368, 11.025], [6.04, 2.544, 12.119], [6.628, 7.547, 6.574], [4.524, 5.823, 9.498], [4.327, 0.037, 14.262], [4.115, 2.248, 10.012], [8.919, 8.381, 12.944], [4.367, 3.67, 6.291], [3.607, 7.663, 14.47], [10.216, 9.977, 10.769], [10.028, 5.292, 11.404], [8.44, 5.045, 11.191], [1.69, 8.122, 11.245], [2.022, 5.938, 6.123], [6.277, 7.185, 8.141], [8.092, 8.895, 11.512], [3.202, 4.806, 6.156], [3.911, 0.792, 6.826], [8.727, 9.536, 7.337], [6.591, 2.7, 9.544], [3.847, 7.892, 7.892], [1.196, 9.658, 11.431], [3.892, 2.138, 5.868], [4.679, 3.568, 7.88], [0.535, 7.675, 8.226], [0.061, 2.708, 6.417], [8.359, 3.415, 11.504], [7.195, 4.681, 5.918], [7.486, 8.92, 6.506], [1.434, 8.998, 8.47], [0.747, 5.16, 5.406], [1.461, 10.243, 12.877], [3.81, 9.864, 6.045], [0.082, 7.035, 9.655], [7.898, 0.906, 11.02], [7.927, 7.72, 13.997], [4.109, 1.066, 12.93], [7.202, 4.192, 7.456], [10.064, 4.243, 6.068], [7.372, 5.955, 11.884], [2.67, 5.132, 12.835], [5.148, 2.332, 8.809], [7.341, 6.294, 5.857], [0.371, 0.977, 8.672], [4.627, 2.651, 12.896], [2.172, 0.051, 10.413], [2.702, 7.331, 5.533], [9.688, 4.899, 7.519], [8.979, 2.593, 8.493], [5.714, 4.137, 5.44], [1.92, 5.688, 11.475], [3.644, 3.863, 12.315], [8.089, 5.077, 9.591], [9.943, 1.676, 7.541], [3.564, 6.422, 13.339], [5.21, 1.019, 7.822], [4.194, 8.999, 13.687], [9.896, 0.911, 22.752], [1.338, 0.319, 17.541], [5.028, 4.574, 17.001], [1.147, 3.304, 20.736], [2.9, 4.722, 21.217], [1.147, 2.059, 22.324], [8.153, 7.304, 22.327], [0.918, 9.979, 14.792], [6.399, 4.723, 21.217], [8.101, 7.626, 18.687], [4.668, 7.166, 15.598], [6.393, 10.283, 17.127], [9.529, 9.633, 13.832], [3.299, 0.585, 17.441], [4.532, 9.397, 17.183], [8.158, 8.553, 20.744], [0.222, 1.254, 15.396], [1.149, 5.832, 20.937], [9.9, 9.968, 21.23], [1.15, 8.553, 20.744], [1.136, 5.684, 18.419], [5.804, 6.976, 18.553], [9.903, 8.6, 22.706], [2.898, 8.602, 22.7], [8.148, 2.057, 22.322], [2.896, 3.354, 22.692], [7.946, 5.8, 17.817], [6.224, 6.376, 16.588], [9.897, 3.353, 22.697], [4.648, 0.583, 20.933], [10.142, 7.291, 18.543], [6.504, 9.698, 19.033], [0.005, 9.083, 16.452], [2.934, 9.814, 19.113], [4.239, 8.153, 18.73], [9.833, 0.795, 17.163], [4.65, 5.836, 20.929], [6.82, 5.061, 15.198], [6.396, 3.353, 22.688], [2.932, 4.793, 19.103], [2.896, 9.97, 21.226], [6.116, 3.331, 15.899], [2.903, 6.159, 22.745], [6.4, 4.052, 19.18], [8.15, 0.58, 20.938], [10.015, 4.732, 19.173], [9.767, 2.26, 18.425], [3.064, 0.324, 15.314], [2.898, 0.913, 22.748], [7.352, 8.22, 16.898], [1.146, 0.581, 20.939], [4.646, 3.31, 20.733], [6.398, 9.971, 21.225], [5.262, 1.671, 17.337], [6.4, 6.16, 22.744], [9.781, 9.913, 19.014], [8.154, 3.304, 20.736], [8.151, 5.833, 20.933], [8.337, 3.784, 18.521], [4.456, 3.52, 18.658], [4.647, 2.059, 22.318], [4.651, 7.306, 22.323], [9.899, 6.158, 22.749], [9.9, 4.719, 21.221], [1.053, 5.101, 16.644], [1.15, 7.305, 22.328], [2.404, 7.386, 18.307], [6.401, 8.602, 22.697], [8.136, 0.18, 16.316], [4.649, 8.558, 20.741], [6.396, 0.913, 22.746], [0.904, 8.93, 18.371], [2.098, 8.021, 14.934], [6.08, 5.06, 8.882], [7.767, 0.049, 14.438], [7.223, 6.071, 13.683], [1.182, 3.662, 15.491], [3.809, 0.719, 10.992], [1.1, 2.165, 19.222], [1.216, 6.264, 15.208], [2.967, 2.212, 18.477], [1.552, 4.614, 13.857], [0.21, 4.038, 12.598], [8.76, 8.575, 15.612], [3.577, 7.585, 11.319], [6.573, 7.629, 11.273], [3.681, 4.268, 10.166], [7.824, 2.939, 16.79], [4.856, 2.978, 14.432], [10.174, 7.489, 12.424]]}, "structure_after_r2SCAN": {"cell_angstrom": [10.5, 10.5, 28.0], "elements": "O O O Si O O Si O O Si Si Si O O Si Si O Si O Si O Si Si Si O O Si O Si O O O Si Si O O Si O O Si O O Si O O O O O O O O O O Si O Si Si O O Si O O O O O O O O Si O O O O O O O Hf Hf Hf Hf Hf Hf O Hf O Hf O O O O Hf O Hf O O O Hf O O Hf O O O O O O Hf Hf O O O O Hf Hf O O O O O O O O O O Hf O O O O O Hf Hf Hf Hf O Hf O Hf O O O O O Hf O Li Li Li Li Li Li Li O O Li Li Li Li Li O O O", "tags": "100100001000001110111101111100100010100001000010111100110001100001110101211222212111111212221122221122111111212121212111212221212211222212121221111111111111111111", "positions_angstrom": [[5.44, 0.342, 14.829], [1.394, 6.51, 7.505], [8.62, 4.161, 5.248], [0.441, 6.83, 11.229], [8.257, 10.079, 8.788], [5.277, 7.773, 5.72], [3.845, 8.242, 6.288], [9.301, 0.424, 6.686], [4.983, 8.257, 10.289], [4.896, 7.31, 8.998], [1.675, 0.043, 8.874], [8.517, 4.153, 8.376], [9.757, 8.275, 7.419], [2.667, 0.768, 7.837], [8.534, 10.107, 10.427], [7.141, 2.407, 11.038], [5.94, 2.602, 12.096], [6.628, 7.547, 6.574], [4.527, 5.82, 9.469], [3.993, 0.204, 14.111], [4.106, 2.251, 10.003], [8.741, 8.487, 12.88], [4.367, 3.67, 6.291], [3.273, 7.852, 14.355], [10.122, 10.056, 10.747], [9.919, 5.378, 11.441], [8.35, 5.08, 11.194], [1.548, 8.216, 11.301], [2.022, 5.938, 6.123], [6.277, 7.185, 8.141], [7.972, 8.912, 11.411], [3.202, 4.806, 6.156], [3.911, 0.792, 6.826], [8.727, 9.536, 7.337], [6.575, 2.739, 9.535], [3.847, 7.892, 7.892], [1.078, 9.761, 11.437], [3.892, 2.138, 5.868], [4.679, 3.568, 7.88], [0.535, 7.675, 8.226], [0.061, 2.708, 6.417], [8.292, 3.448, 11.523], [7.195, 4.681, 5.918], [7.486, 8.92, 6.506], [1.434, 8.998, 8.47], [0.747, 5.16, 5.406], [1.262, 10.435, 12.846], [3.81, 9.864, 6.045], [0.021, 7.076, 9.644], [7.784, 0.93, 11.019], [7.691, 7.856, 13.892], [3.875, 1.209, 12.764], [7.202, 4.192, 7.456], [10.064, 4.243, 6.068], [7.231, 5.964, 11.831], [2.538, 5.239, 12.742], [5.148, 2.332, 8.809], [7.341, 6.294, 5.857], [0.371, 0.977, 8.672], [4.457, 2.762, 12.737], [2.126, 0.073, 10.419], [2.702, 7.331, 5.533], [9.688, 4.899, 7.519], [8.979, 2.593, 8.493], [5.714, 4.137, 5.44], [1.796, 5.799, 11.393], [3.538, 4.018, 12.147], [8.077, 5.079, 9.58], [9.943, 1.676, 7.541], [3.36, 6.565, 13.275], [5.21, 1.019, 7.822], [3.854, 9.168, 13.536], [9.47, 1.201, 22.559], [0.962, 0.535, 17.266], [4.621, 4.834, 16.828], [0.721, 3.594, 20.544], [2.474, 5.011, 21.025], [0.721, 2.348, 22.131], [7.727, 7.593, 22.134], [0.594, 10.23, 14.728], [5.973, 5.012, 21.024], [7.707, 7.892, 18.538], [4.292, 7.442, 15.544], [6.015, 10.535, 16.951], [9.272, 9.806, 13.701], [2.914, 0.846, 17.27], [4.151, 9.67, 17.037], [7.732, 8.842, 20.552], [-0.156, 1.53, 15.223], [0.723, 6.122, 20.744], [9.474, 10.257, 21.037], [0.724, 8.843, 20.551], [0.726, 5.942, 18.215], [5.416, 7.263, 18.418], [9.477, 8.889, 22.514], [2.472, 8.891, 22.507], [7.722, 2.346, 22.129], [2.47, 3.644, 22.5], [7.56, 6.057, 17.669], [5.864, 6.617, 16.457], [9.471, 3.642, 22.505], [4.222, 0.873, 20.741], [9.738, 7.558, 18.395], [6.109, 10.016, 18.868], [-0.374, 9.279, 16.294], [2.518, 10.082, 18.927], [3.823, 8.406, 18.54], [9.432, 1.088, 16.994], [4.224, 6.126, 20.736], [6.468, 5.292, 15.091], [5.97, 3.642, 22.495], [2.517, 5.063, 18.91], [2.47, 10.259, 21.034], [5.754, 3.571, 15.784], [2.477, 6.448, 22.553], [5.988, 4.31, 18.98], [7.724, 0.869, 20.745], [9.608, 5.006, 18.985], [9.404, 2.531, 18.276], [2.737, 0.554, 15.143], [2.472, 1.203, 22.556], [6.974, 8.473, 16.752], [0.72, 0.871, 20.746], [4.22, 3.599, 20.541], [5.972, 10.26, 21.033], [4.877, 1.939, 17.169], [5.974, 6.449, 22.552], [9.385, 10.207, 18.818], [7.728, 3.594, 20.543], [7.725, 6.122, 20.741], [7.942, 4.047, 18.348], [4.034, 3.782, 18.465], [4.221, 2.349, 22.125], [4.225, 7.595, 22.131], [9.473, 6.447, 22.557], [9.474, 5.009, 21.029], [0.626, 5.32, 16.456], [0.724, 7.594, 22.136], [1.987, 7.647, 18.131], [5.975, 8.891, 22.505], [7.77, 0.412, 16.142], [4.223, 8.848, 20.549], [5.97, 1.202, 22.554], [0.499, 9.184, 18.202], [1.758, 8.184, 14.785], [6.087, 5.053, 8.9], [7.424, 0.234, 14.275], [7.054, 6.184, 13.612], [0.808, 3.796, 15.37], [3.806, 0.682, 10.911], [0.698, 2.464, 19.046], [0.9, 6.415, 14.984], [2.525, 2.49, 18.254], [1.424, 4.679, 13.745], [0.118, 4.026, 12.508], [8.428, 8.794, 15.503], [3.443, 7.678, 11.297], [6.46, 7.664, 11.31], [3.626, 4.317, 10.098], [7.475, 3.152, 16.629], [4.611, 3.11, 14.276], [10.013, 7.577, 12.429]]}, "run_times": ["melt and quench of 2 cells with the learned potential PET-MAD, 64 runs (162 atoms): 2,382 to 5,534 s each on 4 vCPUs (AMD EPYC, Intel Xeon).", "r²SCAN relaxation, 125 runs (162 atoms): 84 to 815 s each on 16 vCPUs (AMD EPYC, Intel Xeon).", "HSE06 single point, 4 runs (162 atoms): 413 to 590 s each on 16 vCPUs (AMD EPYC)."]}